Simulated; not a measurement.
{"formula": "Cu4TiS4", "space_group": "I-42m", "property": "Pockels effect", "method": {"name": "r²SCAN perturbation theory for χ⁽²⁾, the Raman tensors, the Born charges and the vibrations at Γ, in a clamped cell at 0 K and at low optical frequency", "program": "The DFT code, with our own scripts for combining those by Veithen, Gonze and Ghosez's formula", "known_error": "In our tests on ten bulk crystals with gaps over 1.5 eV in r²SCAN, a main entry was typically 16% from the measured one and 0.6 to 1.3 times it, but three or four times off against films of AlN and GaN, and other entries were rougher."}, "notes": ["r is in Voigt's notation, with x, y and z along a, b and c. Symmetry gives the entries that aren't listed, and all change sign in the inverted crystal.", "Each largest value is over all polarisations of the light and directions of the field. The field's sense, which isn't given, is the one that makes r positive, and its parts' signs follow that.", "A field E changes the refractive index n by −n³rE/2.", "Copper's filled 3d levels lie too high in r²SCAN, which often makes the gap far too narrow, so the electrons' response may be several times too large.", "The remaining notes are on the crystal's structure and ground state.", "r²SCAN puts Cu's and Ag's filled d levels too high, so such a compound's gap is typically 0.6 to 1.1 eV too narrow, and can close."], "structure": {"cell": {"a": 5.414, "c": 10.552}, "sites": [["Cu", "4c", 0, 0.5, 0], ["Cu", "4e", 0, 0, 0.2585], ["Ti", "2a", 0, 0, 0], ["S", "8i", 0.2442, 0.2442, 0.1253]], "relaxed_in": "r²SCAN", "starting_structure": "a calculated one from the Materials Project"}, "values": {"largest_r_pm_per_V": 5.36, "largest_n3r_pm_per_V": 148, "largest_n3r_over_the_permittivity_along_the_field_pm_per_V": 14.7, "of_the_largest_r": {"light_polarised": "at θ = 55° from z and φ = 45° from x", "field": "at θ = 55° from z and φ = 45° from x", "electrons_part_pm_per_V": 5.99, "ions_part_pm_per_V": -0.63, "clamped_permittivity_along_the_field": 10.1, "vibrations_that_give_most": [{"frequency_cm-1": 215, "part_pm_per_V": -0.24, "kinetic_energy": "48% on Cu, 28% on S and 23% on Ti"}, {"frequency_cm-1": 199, "part_pm_per_V": -0.19, "kinetic_energy": "42% on Cu, 31% on S and 27% on Ti"}, {"frequency_cm-1": 440, "part_pm_per_V": -0.12, "kinetic_energy": "56% on S and 41% on Ti"}]}, "r_pm_per_V": {"r41": -4.65, "r63": -4.64}, "electrons_parts_pm_per_V": {"r41": -5.2, "r63": -5.17}, "ions_parts_pm_per_V": {"r41": 0.55, "r63": 0.52}, "refractive_indices_for_light_polarised": {"across c": 3.027, "along c": 3.017}}, "ground_state": {"method": "r²SCAN", "program": "dft", "energy_above_hull_meV_per_atom": 0, "magnetic_order": "none"}, "notes_on_the_results": {"notes": ["The electrons' response keeps r²SCAN's own gap, which is about 1.6 eV on its k-mesh, though a mesh can miss the band edges. The cell is clamped, as above its acoustic resonances, so the part that a piezoelectric strain adds is left out.", "The product n³r is largest for about the same light and field as r.", "The ratio of n³r to the clamped permittivity along the field is largest for about the same light and field as r."]}, "run_times": {"this_property": ["r²SCAN DFPT Raman tensors and χ⁽²⁾ with their ground state (9 atoms, 5×5×5 k-mesh, further k-points of its own for the field's response): 59 s on 16 vCPUs (AMD EPYC).", "r²SCAN DFPT Γ-point phonons, permittivity and Born charges with their ground state (9 atoms, 5×5×5 k-mesh, further k-points of its own for the field's response): 2.6 min on 4 vCPUs (Intel Xeon Platinum 8259CL).", "Together these used 26 vCPU-minutes."]}}